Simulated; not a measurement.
{"formula": "SrMo2Si2C", "space_group": "P4/mmm", "property": "optical response and colour of a metal", "method": {"name": "r²SCAN", "program": "dft", "known_error": "In our tests on 21 metals, its reflectance near 633 nm missed the measured one by 4 percentage points in the median, but by 19 to 28 in copper, TiN and AuAl₂, and in an earlier test by 38 in VN."}, "notes": ["The spectrum is that of independent particles, without local fields or spin–orbit coupling. The free electrons' damping isn't calculated, but taken as 0.1 eV. The transitions between bands are smeared by 0.1 eV, and their lifetimes, which would smooth peaks and dips, are left out.", "A reflectance is a flat surface's at normal incidence, and the colour is that of its mirror reflection in daylight. They and ε are means over polarisations. The film is free-standing and has that mean ε, and the sunlight is AM1.5G. The sphere is far smaller than the wavelength, and a value for a range is a mean over photon energy. The dip is the lowest clear local minimum from 390 to 750 nm, and its place is only rough.", "The lowest plasmon is taken as the first energy at which ε₁ rises through zero with an ε₂ under 2, or under 5 if that zero is sharp. The strongest peak of energy loss can lie far higher. Over 8 eV ε₁ often grazes zero, so the plasmon can be many eV wide, and another zero could have counted. Its energy hasn't been tested against measurement."], "structure": {"cell": {"a": 4.213, "c": 5.594}, "sites": [["Sr", "1a", 0, 0, 0], ["Mo", "2e", 0, 0.5, 0.5], ["Si", "2h", 0.5, 0.5, 0.2258], ["C", "1b", 0, 0, 0.5]], "relaxed_in": "r²SCAN", "starting_structure": "a calculated one from the Alexandria database"}, "values": {"unscreened_plasma_energy_of_free_electrons_eV": 3.6, "least_unscreened_plasma_energy_over_polarisations_eV": 2.41, "polarisation_of_plasmon_and_onset": "across c", "lowest_plasmon_eV": 17.11, "interband_onset_eV": null, "reflectance_percent": {"450 nm": 46, "550 nm": 55, "633 nm": 55, "650 nm": 54}, "permittivity_at_633_nm": {"ε1": 3.9, "ε2": 24}, "dip_in_reflectance": {"wavelength_nm": 410, "reflectance_percent": 43}, "interband_ε2": {"0.5 eV": 14, "0.75 eV": 18, "1 eV": 28, "1.25 eV": 24, "1.5 eV": 23, "2 eV": 24, "3 eV": 12, "5 eV": 8.0}, "colour_CIELAB": {"L*": 78, "a*": -2, "b*": 8, "C*": 8}, "sunlight_absorbed_by_an_opaque_piece_percent": 47, "daylight_through_a_10_nm_film_percent": 22, "width_of_hyperbolic_range_eV": 0.0, "absorption_of_a_small_sphere_in_water_um2_per_um3": {"400 to 700 nm": 14, "700 to 1350 nm": 4.3}, "mean_interband_ε2_from_800_to_2500_nm": 22}, "ground_state": {"method": "r²SCAN", "program": "dft", "energy_above_hull_meV_per_atom": 71, "magnetic_order": "none"}, "notes_on_the_results": {"notes": ["The free electrons' plasma energy is 3.60 eV (4.1 across c and 2.4 along c). The plasmon is given for light polarised across c, where the crystal conducts best. That polarisation's ε₁ first rises through zero at 0.71 eV, but with an ε₂ of 26 that is too damped to count as a plasmon. The lowest zero that is sharp, or has little loss, is the plasmon at 17.11 eV.", "Up to 8 eV, the mean ε₂ of the transitions between bands has local peaks of 28 at 1.1 eV and 26 at 1.7 eV. For light polarised across c, the ε₂ of the transitions between bands is already over 1 at 0.3 eV, the lowest energy that is looked at, so no onset is given. A clear window, in which it stays under 1 just above the plasmon, is looked for only where the plasmon lies under 5 eV.", "At 633 nm, depending on the polarisation, it reflects 56% across c and 52% along c, a contrast of 3 points by the unrounded values.", "The absorption of a small sphere of it in water has no strong, clear peak between 0.5 and 5 eV, but rises to 56 μm² per μm³ by 5 eV. The sphere's plasmon needs ε₁ near −3.5 and a small ε₂.", "From 7.48 eV to 8 eV, the highest that is looked at, ε₁ is negative for one polarisation and positive for another, and that is the widest of several such stretches. But to count as hyperbolic it has to be larger in size than ε₂ in both, and no such range is 0.05 eV wide. Within that stretch it comes nearest at 7.80 eV, where ε is 1.0 + 5.5i across c and −3.0 + 3.7i along c."]}, "run_times": {"this_property": ["r²SCAN single point with independent-particle optics (6 atoms, 576 k-points, 72 bands, k·p interpolation between the k-points): 68 s on 4 vCPUs (Intel Xeon)."]}}